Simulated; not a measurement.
{"material": "C2/m CoGe(001) on Fd-3m ZrW₂(100)", "family": "joints between two conductors", "design": {"substrate": "ZrW2", "film": "CoGe", "fit": 1}, "method": "One abrupt interface between two stoichiometric slabs in vacuum, at 0 K, with the film strained to the substrate. Each crystal was relaxed beforehand in r²SCAN+rVV10 in VASP. The learned potential PET-MAD ranked its faces and endings, and with D3 chose the arrangement, and but for a ferromagnet set the film's thinning and inner displacements and each slab's far face, which DFT holds as they are. r²SCAN+rVV10 in our DFT code (PAW, 480 eV, dipole correction) relaxed up to 6 Å on each side of the interface, and the same atoms of each slab alone, for up to three pairs of endings. The values are those of the pair with the highest work of separation less what its two cuts cost in the potential.", "check_against_measurements": {"summary": "The works were compared with published values for 30 pairs. The 6 pairs of solid elements, whose values rest on estimated surface energies, were 0.27 J/m² off (root mean square), but the 24 of a metal on a carbide, nitride or boride, mostly measured as liquid drops and then raised by 28% (the median by which the solid metals' calculated surface energies exceed their liquids' measured surface tensions), were 1.3 J/m² too high on average, and their differences hardly beat predicting none (1.15 against 1.26 J/m²). The work functions of 41 faces, nearly all of elements, were 0.31 eV off, and 0.11 eV too low on average. Works between other compounds, and the distance, are unchecked. About a fifth of the library was added after this comparison: most of its magnets, ordered alloys and semimetals, every crystal of over 24 atoms, and those with Pr, Nd or a noble gas.", "properties": {"work of separation": {"bar": "missed, with an error in a change of 1.18 J/m², against a bar of 0.45 and 1.44 for predicting no change", "least_change_taken_as_resolved": "1.45 J/m²"}, "contact potential": {"bar": "missed, with an error in a change of 0.41 eV, against a bar of 0.30 and 0.82 for predicting no change", "least_change_taken_as_resolved": "0.45 eV"}}}, "known_limit": "Where a line on other endings gives only their values, their warnings weren't printed. Such an ending may have a field, charge in its bands, next to no gap or rearranged atoms, as about half of those in a test of junctions did.", "warnings": ["Nothing tests whether the two crystals would react, or whether this interface could be grown. Other faces, endings or oxygen contents can give very different values."], "caution": "Some of these results are doubtful; see the notes after them.", "substrate": {"formula": "ZrW2", "space_group": "Fd-3m", "lattice_lengths_A": [7.607, 7.607, 7.607], "face": "(100)", "cells_in_the_ending": 1, "outer_planes_before_relaxing": "Zr, W₂ at 1.0 Å, Zr at 1.9 Å, W₂ at 2.9 Å", "bare_work_function_eV": 3.67}, "film": {"formula": "CoGe", "space_group": "C2/m", "lattice_lengths_A": [11.555, 3.704, 4.861], "face": "(001)", "cells_in_the_ending": 1, "outer_planes_before_relaxing": "Co, Ge at 0.9 Å, CoGe at 1.5 Å, Co at 2.4 Å", "bare_work_function_eV": 4.29}, "fit": "4 cells of CoGe(001) on 3 of ZrW₂(100), with [010] along [001], in 86.8 Å² and 159 atoms; the film is strained by +2.7% and −1.2% in the plane and −0.4% along its normal", "values": {"work_of_separation_J_per_m2": 5.09, "shortest_distance_across_A": 2.32, "contact_potential_eV": 0.62}, "standard_errors": {"contact_potential_eV": 0.26}, "definitions": {"work_of_separation_J_per_m2": "The energy to part the interface into two relaxed slabs, with the film still strained.", "shortest_distance_across_A": "The shortest distance between an atom of the substrate and one of the film.", "contact_potential_eV": "The film's work function less the substrate's, on the bare faces that join.", "standard_errors": "Rough allowances for tied endings, a field in a slab or charge in r²SCAN's bands. They aren't statistical, and leave out the method's own error."}, "search": ["the learned potential PET-MAD, with D3's dispersion, relaxed 48 placings of 6 pairs of endings, and has a work of separation of 5.19 J/m² for this one", "ZrW₂ ends, before relaxing and in one cell of its face, in Zr, W₂ at 1.0 Å, Zr at 1.9 Å, W₂ at 2.9 Å", "CoGe ends, before relaxing and in one cell of its face, in Co, Ge at 0.9 Å, CoGe at 1.5 Å, Co at 2.4 Å"], "other_endings": ["in the same DFT with ZrW₂ ending in W₂, Zr at 1.0 Å, W₂ at 1.9 Å, Zr at 2.9 Å, which ranks 0.01 J/m² behind: contact potential +0.11 eV and work of separation 5.09 J/m²", "in the same DFT with ZrW₂ ending in W₂, Zr at 1.0 Å, W₂ at 1.9 Å, Zr at 2.9 Å and CoGe ending in Ge, CoGe at 0.6 Å, Co at 1.5 Å, CoGe at 2.5 Å, which ranks 0.74 J/m² behind: contact potential +0.54 eV and work of separation 4.37 J/m²", "another pair of endings ties with the first, in this ranking or in the potential's alone, so its values could have come first"], "bonding": "shortest distance across 2.32 Å (Co–W, the film's atom first); contacts within 1.17 times their covalent radii and 0.7 Å of both atoms' shortest: Co–W 11.5 per nm² at 2.32–2.89 Å, Co–Zr 16.1 per nm² at 2.52–3.46 Å, Ge–W 11.5 per nm² at 2.54–3.08 Å, Ge–Zr 16.1 per nm² at 2.82–3.33 Å", "structure": {"cell_A": [[5.379, 5.379, 0.0], [-10.758, 5.379, 0.0], [0.0, 0.0, 40.32]], "symbols": "W W Zr W W Zr W W Zr W W Zr W W Zr W W Zr W W Zr W W Zr W W Zr W W Zr W W Zr W W Zr W W Zr W W Zr W W Zr W W Zr W W Zr W W Zr W W Zr W W Zr W W Zr Ge Ge Co Co Co Ge Ge Co Ge Ge Co Co Co Ge Ge Co Ge Ge Co Co Co Ge Ge Co Ge Ge Co Co Co Ge Ge Co Ge Ge Co Co Co Ge Ge Co Ge Ge Co Co Co Ge Ge Co Ge Ge Co Co Co Ge Ge Co Ge Ge Co Co Co Ge Ge Co Ge Ge Co Co Co Ge Ge Co Ge Ge Co Co Co Ge Ge Co Ge Ge Co Co Co Ge Ge Co Ge Ge Co Co Co Ge Ge Co", "substrate_atoms": 63, "positions_from_the_learned_potential_A": [[-2.69, 6.64, 7.11], [-8.07, 4.12, 7.11], [0.0, 5.38, 7.94], [-4.03, 8.07, 8.82], [-1.33, 8.07, 8.82], [-2.68, 5.38, 9.78], [-5.38, 9.41, 10.72], [0.0, 6.72, 10.72], [-2.69, 8.07, 11.67], [-1.34, 5.38, 12.64], [-4.03, 5.38, 12.64], [-0.0, 8.07, 13.59], [-2.69, 6.72, 14.55], [-2.69, 9.41, 14.54], [-5.38, 5.38, 15.47], [-4.03, 8.06, 16.46], [-1.36, 8.04, 16.45], [-2.69, 5.4, 17.37], [-5.35, 9.3, 18.46], [-0.06, 6.75, 18.48], [-2.75, 8.11, 19.35], [-8.06, 6.64, 7.11], [2.69, 4.12, 7.11], [-5.38, 5.38, 7.94], [1.35, 2.69, 8.82], [-6.71, 8.07, 8.82], [-8.06, 5.38, 9.78], [0.0, 4.03, 10.72], [-5.38, 6.72, 10.72], [-8.07, 8.07, 11.67], [-6.72, 5.38, 12.64], [-9.41, 5.38, 12.64], [-5.38, 8.07, 13.59], [-8.07, 6.72, 14.54], [2.69, 4.03, 14.55], [-5.38, 10.74, 15.48], [1.35, 2.73, 16.46], [-6.74, 8.06, 16.46], [-8.06, 5.37, 17.35], [0.0, 4.08, 18.38], [-5.39, 6.69, 18.32], [2.7, 2.75, 19.44], [2.69, 6.64, 7.11], [-2.69, 4.12, 7.11], [-10.76, 5.38, 7.94], [-4.03, 2.69, 8.82], [-1.33, 2.69, 8.82], [2.69, 5.38, 9.78], [-5.38, 4.03, 10.72], [0.0, 1.34, 10.72], [-2.69, 2.69, 11.67], [4.03, 5.38, 12.64], [1.34, 5.38, 12.64], [-0.0, 2.69, 13.59], [2.68, 6.72, 14.54], [-2.68, 4.04, 14.53], [-0.01, 5.39, 15.51], [-4.04, 2.66, 16.42], [-1.34, 2.72, 16.42], [2.68, 5.36, 17.38], [-5.37, 4.06, 18.19], [-0.01, 1.22, 18.13], [-2.71, 2.69, 19.15], [2.14, 4.66, 33.21], [-5.06, 9.18, 32.55], [-5.45, 6.88, 32.43], [-7.26, 8.69, 31.89], [-3.59, 7.71, 30.85], [4.13, 5.36, 30.81], [-5.96, 7.38, 30.18], [3.21, 3.6, 29.41], [-3.79, 7.9, 28.48], [-5.85, 9.97, 28.03], [-6.18, 7.59, 27.82], [2.89, 3.91, 26.99], [-4.18, 8.3, 26.17], [3.57, 5.92, 25.95], [-6.55, 7.97, 25.46], [2.56, 4.19, 24.52], [-4.37, 8.44, 23.73], [4.36, 5.12, 23.29], [-6.61, 8.15, 23.12], [2.58, 4.32, 21.93], [-5.2, 9.47, 21.31], [-5.49, 7.16, 21.0], [3.91, 5.35, 20.04], [1.57, 5.44, 19.86], [-0.55, 1.97, 33.21], [-7.75, 6.49, 32.55], [-8.14, 4.19, 32.43], [-9.95, 6.0, 31.89], [-6.28, 5.02, 30.85], [1.44, 2.67, 30.81], [-8.65, 4.69, 30.18], [0.52, 0.91, 29.41], [-6.48, 5.21, 28.48], [-8.54, 7.28, 28.03], [-8.87, 4.91, 27.82], [0.2, 1.22, 26.99], [-6.87, 5.61, 26.17], [0.88, 3.23, 25.95], [-9.24, 5.28, 25.46], [-0.08, 1.53, 24.62], [-7.06, 5.87, 23.87], [1.6, 2.48, 23.14], [-9.43, 5.46, 23.17], [-0.51, 1.72, 22.23], [-7.75, 6.61, 21.67], [-8.08, 4.15, 21.78], [-9.2, 5.6, 19.99], [-0.36, 2.33, 20.13], [-3.24, 7.35, 33.21], [0.31, 6.49, 32.55], [-0.07, 4.19, 32.43], [-1.89, 6.0, 31.89], [1.78, 5.02, 30.85], [-1.25, 8.05, 30.81], [-0.58, 4.69, 30.18], [-2.17, 6.29, 29.41], [1.59, 5.21, 28.48], [-0.47, 7.28, 28.03], [-0.8, 4.91, 27.82], [-2.49, 6.6, 26.99], [1.2, 5.61, 26.17], [-1.81, 8.61, 25.95], [-1.17, 5.28, 25.46], [-2.8, 6.88, 24.54], [0.96, 5.78, 23.75], [-1.1, 7.9, 23.21], [-1.31, 5.43, 23.13], [-3.01, 7.17, 21.94], [-0.17, 6.58, 21.35], [0.24, 4.17, 21.4], [-1.84, 5.5, 20.1], [-4.14, 5.35, 20.18], [-5.93, 4.66, 33.21], [-2.38, 3.8, 32.55], [-2.76, 1.5, 32.43], [-4.58, 3.32, 31.89], [-0.91, 2.33, 30.85], [-3.93, 5.36, 30.81], [-3.27, 2.0, 30.18], [-4.86, 3.6, 29.41], [-1.1, 2.52, 28.48], [-3.16, 4.59, 28.03], [-3.49, 2.22, 27.82], [-5.18, 3.91, 26.99], [-1.49, 2.92, 26.17], [-4.5, 5.92, 25.95], [-3.86, 2.59, 25.46], [-5.49, 4.23, 24.58], [-1.67, 3.12, 23.82], [-3.69, 5.16, 23.05], [-4.16, 2.8, 23.06], [-5.81, 4.85, 22.16], [-2.14, 3.59, 21.57], [2.39, 6.75, 21.69], [-5.22, 3.28, 20.6], [-6.76, 5.21, 19.91]], "relaxed_positions_A": [[-2.69, 6.64, 7.11], [-8.07, 4.12, 7.11], [0.0, 5.38, 7.94], [-4.03, 8.07, 8.82], [-1.33, 8.07, 8.82], [-2.68, 5.38, 9.78], [-5.38, 9.41, 10.72], [0.0, 6.72, 10.72], [-2.69, 8.07, 11.67], [-1.34, 5.38, 12.64], [-4.03, 5.38, 12.64], [0.0, 8.07, 13.59], [-2.7, 6.72, 14.54], [-2.69, 9.4, 14.54], [-5.38, 5.38, 15.47], [-4.04, 8.06, 16.46], [-1.37, 8.03, 16.46], [-2.71, 5.4, 17.37], [-5.35, 9.34, 18.41], [-0.05, 6.73, 18.45], [-2.75, 8.1, 19.34], [-8.06, 6.64, 7.11], [2.69, 4.12, 7.11], [-5.38, 5.38, 7.94], [1.35, 2.69, 8.82], [-6.71, 8.07, 8.82], [-8.06, 5.38, 9.78], [0.0, 4.03, 10.72], [-5.38, 6.72, 10.72], [-8.07, 8.07, 11.67], [-6.72, 5.38, 12.64], [-9.41, 5.38, 12.64], [-5.38, 8.07, 13.59], [-8.07, 6.72, 14.54], [2.69, 4.03, 14.55], [-5.38, 10.74, 15.49], [1.35, 2.72, 16.46], [-6.74, 8.05, 16.47], [-8.06, 5.37, 17.35], [0.02, 4.08, 18.38], [-5.39, 6.67, 18.36], [2.69, 2.74, 19.45], [2.69, 6.64, 7.11], [-2.69, 4.12, 7.11], [-10.76, 5.38, 7.94], [-4.03, 2.69, 8.82], [-1.33, 2.69, 8.82], [2.69, 5.38, 9.78], [-5.38, 4.03, 10.72], [0.0, 1.34, 10.72], [-2.69, 2.69, 11.67], [4.03, 5.38, 12.64], [1.34, 5.38, 12.64], [0.0, 2.69, 13.59], [2.69, 6.72, 14.54], [-2.69, 4.04, 14.53], [-0.01, 5.38, 15.52], [-4.05, 2.67, 16.42], [-1.35, 2.71, 16.43], [2.66, 5.36, 17.37], [-5.39, 4.07, 18.22], [-0.0, 1.24, 18.17], [-2.72, 2.7, 19.17], [2.16, 4.66, 33.25], [-5.04, 9.18, 32.59], [-5.43, 6.88, 32.47], [-7.25, 8.7, 31.93], [-3.58, 7.72, 30.89], [4.15, 5.37, 30.85], [-5.94, 7.38, 30.23], [3.23, 3.6, 29.46], [-3.77, 7.91, 28.53], [-5.83, 9.97, 28.08], [-6.16, 7.6, 27.86], [2.91, 3.91, 27.04], [-4.16, 8.3, 26.21], [3.59, 5.92, 26.0], [-6.53, 7.97, 25.51], [2.6, 4.18, 24.55], [-4.33, 8.43, 23.78], [4.38, 5.14, 23.3], [-6.55, 8.14, 23.14], [2.63, 4.34, 21.94], [-5.24, 9.51, 21.28], [-5.47, 7.2, 21.03], [3.88, 5.34, 20.0], [1.55, 5.45, 19.89], [-0.53, 1.97, 33.25], [-7.73, 6.49, 32.59], [-8.12, 4.19, 32.47], [-9.93, 6.01, 31.93], [-6.26, 5.03, 30.89], [1.46, 2.68, 30.85], [-8.63, 4.7, 30.23], [0.54, 0.91, 29.46], [-6.46, 5.22, 28.53], [-8.52, 7.28, 28.08], [-8.85, 4.91, 27.86], [0.22, 1.22, 27.04], [-6.85, 5.61, 26.21], [0.9, 3.23, 26.0], [-9.22, 5.28, 25.51], [-0.06, 1.51, 24.65], [-7.04, 5.87, 23.91], [1.66, 2.49, 23.18], [-9.41, 5.43, 23.2], [-0.46, 1.8, 22.29], [-7.74, 6.6, 21.7], [-8.08, 4.12, 21.81], [-9.18, 5.58, 19.99], [-0.42, 2.38, 20.14], [-3.22, 7.35, 33.25], [0.33, 6.49, 32.59], [-0.05, 4.19, 32.47], [-1.87, 6.01, 31.93], [1.8, 5.03, 30.89], [-1.23, 8.06, 30.85], [-0.56, 4.7, 30.23], [-2.15, 6.29, 29.46], [1.61, 5.22, 28.53], [-0.45, 7.28, 28.08], [-0.78, 4.91, 27.86], [-2.47, 6.6, 27.04], [1.22, 5.61, 26.21], [-1.79, 8.61, 26.0], [-1.15, 5.28, 25.51], [-2.77, 6.86, 24.58], [1.01, 5.78, 23.81], [-1.09, 7.88, 23.28], [-1.25, 5.43, 23.17], [-2.96, 7.11, 21.97], [-0.19, 6.6, 21.34], [0.25, 4.19, 21.45], [-1.84, 5.5, 20.12], [-4.14, 5.39, 20.16], [-5.91, 4.66, 33.25], [-2.36, 3.8, 32.59], [-2.74, 1.5, 32.47], [-4.56, 3.32, 31.93], [-0.89, 2.34, 30.89], [-3.92, 5.37, 30.85], [-3.25, 2.01, 30.23], [-4.84, 3.6, 29.46], [-1.08, 2.53, 28.53], [-3.14, 4.59, 28.08], [-3.47, 2.22, 27.86], [-5.16, 3.91, 27.04], [-1.47, 2.92, 26.21], [-4.48, 5.92, 26.0], [-3.84, 2.59, 25.51], [-5.46, 4.23, 24.61], [-1.65, 3.13, 23.87], [-3.68, 5.16, 23.17], [-4.16, 2.79, 23.1], [-5.78, 4.9, 22.18], [-2.15, 3.59, 21.61], [2.38, 6.75, 21.72], [-5.19, 3.31, 20.64], [-6.76, 5.18, 19.93]], "largest_force_eV_per_A": 0.053}, "notes_on_the_results": {"warnings": ["The interface has rearranged, moving an atom of Ge in CoGe by 2.3 Å. The work includes that, and another search could end elsewhere."]}, "run_times": ["structure search with the learned potential PET-MAD and D3 (159 atoms): 549 s on 16 vCPUs (AMD EPYC).", "r²SCAN+rVV10 relaxation of a slab in our DFT code, 7 runs (63 to 159 atoms): 59 to 1,646 s each on 16 vCPUs (AMD EPYC, Intel Xeon).", "r²SCAN+rVV10 single point of a slab in our DFT code, 3 runs (159 atoms): 400 to 479 s each on 60 vCPUs (AMD EPYC).", "r²SCAN+rVV10 single point of a slab in our DFT code, 4 runs (63 to 96 atoms): 113 to 304 s each on 16 vCPUs (AMD EPYC, Intel Xeon)."]}